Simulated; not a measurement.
{"property": "adsorption energy beyond DFT", "adsorbate": "HF", "adsorbate_name": "hydrogen fluoride", "adsorbate_formula": "HF", "surface": "bare W(110)", "series": ["Adsorption of the hydrides of C, N, O and F on bare W(110), changing the element", "Adsorption of the hydrogen halides on bare W(110), changing the halogen", "Adsorption of fluorinating gases on bare W(110), changing the gas", "Adsorption of HF on the close-packed faces of bare metals, changing the metal", "Adsorption of HF on the metals, nitrides and oxides that meet in selective deposition, changing the surface"], "definition": "The energy of the slab with one adsorbate, less those of the relaxed clean slab and the free adsorbate, so that a negative one means binding. It has no zero-point, thermal or spin–orbit term.", "slab": "The slab was cut from the bulk crystal, with 4 atomic layers. The lowest 2 are held at the bulk's places. Its cell has 64 W, and one adsorbate on one side, which is 0.88 per nm².", "structures": "A value beyond DFT is from single points in our DFT code on r²SCAN+rVV10's lattice and structures, and not at its own minimum. The structure with the adsorbate is the lowest found in which it stays whole, from poses that learned potentials proposed. Its F is bonded to 1 W of the surface.", "methods": {"RPA": "Exact exchange and the RPA's correlation on PBEsol's orbitals, with PAW, cutoffs of 570 eV for the orbitals and 200 eV for the response, and our DFT code's own corrections for that cutoff and for the mesh. It takes the whole slab, without spin, in a cell 22 Å high, with a shifted 2×2 mesh, and the free adsorbate in a box. The slab has Fermi–Dirac smearing of 0.1 eV.", "the functionals": "Plane-wave PAW DFT in our DFT code, with a dipole correction and Gaussian smearing of 0.2 eV, extrapolated to none. r²SCAN+rVV10 relaxed the slabs at a cutoff of 570 eV with a Γ-centred 3×3 mesh. rev-vdW-DF2, vdW-DF2 and RPBE each relaxed the lowest structure and its references again, with no search of its own (so a looser form may be lower in it) and with the slab scaled to its own lattice, at 510 eV (570 for vdW-DF2). VASP 6.6.1 repeated the main single points at 600 eV, from two starts of the spins and with a free moment. In at least one of VASP's single points the second start didn't finish, so the first was taken. The free adsorbate is in a box, at Γ with 0.01 eV of smearing. Our DFT code's cutoffs are the middle of a smooth edge, and its single points have its search for lower electronic states. The slab's runs have no spin."}, "known_errors": {"beyond DFT": "This sort of face and adsorbate is unchecked against measurements. Against 16 measured energies of NH₃ and small organic molecules on Cu, Ag, Au and Pt, RPA erred by 0.12 eV (18%) on average, and missed our marks for changes between like cases; r²SCAN+rVV10 erred by 0.22 eV (31%) in the same cases. In tests of convergence alone, a finer mesh or a higher response cutoff moved the RPA by 0.01 eV (1%) on average.", "the functionals": "Against 16 measured energies of NH₃ and small organic molecules on Cu, Ag, Au and Pt, r²SCAN+rVV10 failed our check. It missed them by 0.22 eV on average (31% of their mean), always binding too strongly, and changes between like cases by 0.22 eV (42%). The other methods' errors in the energies were 11% in rev-vdW-DF2, 34% in vdW-DF2 and 55% in RPBE (4 cases). None of those adsorbates had F. Against the RPA on its own structures, on Cu, Ru, Mo and TiN, r²SCAN+rVV10 bound molecules more strongly by 0.42 eV on average (44%, in 38 cases), and atoms and radicals by 0.45 eV (12%, in 17). rev-vdW-DF2 did so by 21% and 13%. In 70 random cases, two searches that were at least as thorough as this one differed by over 0.05 eV in five (by up to 1.2 eV, or about 50%), and in a sixth only one of them found a minimum with the molecule whole. So a lower structure is missed in a few per cent or more. In 25 cases, 1.3 to 2 times the area moved the energy by 0.02 eV on average (1%), and 0.19 at most. On ten metallic faces two more held layers moved CO's and O's energies by 0.06 eV on average (2%), and by 0.13 at most."}, "notes": ["In r²SCAN+rVV10 the search also met a lower product of a reaction, so the whole adsorbate is at best metastable."], "adsorption_energy_eV": {"RPA": -0.13, "r²SCAN+rVV10": -0.41, "rev-vdW-DF2": -0.31, "vdW-DF2": -0.2, "RPBE": -0.1}, "agreement": "All the methods agree on the sign.", "structure": {"about": "In Å, from the slab's nearest atom, with z along the outward normal.", "cell_ang": [[10.951, 0.0, 0.0], [-3.65, 10.325, 0.0], [0.0, 0.0, 24.0]], "adsorbate": ["F 0.15 0.23 2.36", "H 0.67 1.01 2.16"], "nearest_atoms_of_the_slab": ["W 0.00 0.00 0.00", "W 1.84 2.60 -0.05", "W -0.90 2.60 -0.06", "W 2.76 0.02 -0.06", "W -2.74 0.00 -0.07", "W 0.92 -2.59 -0.07", "W -1.83 -2.59 -0.06", "W 0.91 1.29 -2.21", "W 0.92 5.17 -0.05", "W 4.57 2.59 -0.05"]}, "run_times": ["the RPA on PBEsol's orbitals, in our DFT code, 2 runs (64 to 66 atoms): 197 to 207 s each on one H200.", "the RPA on PBEsol's orbitals, in our DFT code (2 atoms): 12 s on one H100."]}